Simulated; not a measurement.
{"formula": "Bi2Mo2O9", "space_group": "P2_1/c", "property": "cell", "units": {"volume": "Å³ per atom", "a": "Å", "b": "Å", "c": "Å", "β": "degrees"}, "notes": ["A calculated cell leaves out zero-point and thermal expansion, unless its method names them.", "The starting structure is a measured one from the Crystallography Open Database, with 104 atoms in the primitive cell.", "The ground states with a U are in PBE+U (U = 4.38 eV on Mo).", "A method without structure_from relaxed the crystal itself. Its time sums all of its runs on this crystal, with any search of magnetic orders. A method with structure_from starts from that ground state, whose runs its time leaves out, and so does one with relaxed_again_from, which then relaxes the crystal by its own method. Runs on elements and free atoms, which many crystals share, are mostly left out too. Machines differ, so like runs' times can differ severalfold. K-points are counted before symmetry."], "caution": "Some of these results are doubtful; see the notes after them.", "calculated": {"the local density approximation": [{"method": "LDA", "program": "our DFT code", "values": {"volume": 14.0, "a": 11.655, "b": 10.647, "c": 16.477, "β": 134.59}, "vCPU_hours": 1.9, "longest_run": "Our DFT code, LDA single point with band energies (104 atoms, 8 k-points, bands at 46 k-points): 96 s on 16 vCPUs (AMD EPYC)"}], "GGAs": [{"method": "BLYP", "program": "our DFT code", "values": {"volume": 16.34, "a": 12.242, "b": 11.177, "c": 17.422, "β": 134.53}, "vCPU_hours": 1.9, "longest_run": "Our DFT code, BLYP single point with band energies (104 atoms, 8 k-points, bands at 44 k-points): 84 s on 16 vCPUs (AMD EPYC)"}, {"method": "PBE", "program": "our DFT code", "values": {"volume": 15.51, "a": 12.038, "b": 10.992, "c": 17.099, "β": 134.51}, "vCPU_hours": 2.2, "longest_run": "Our DFT code, PBE single point with band energies (104 atoms, 8 k-points, bands at 44 k-points): 1.9 min on 16 vCPUs (Intel Xeon)"}, {"method": "PBEsol", "program": "our DFT code", "values": {"volume": 14.63, "a": 11.811, "b": 10.797, "c": 16.734, "β": 134.54}, "vCPU_hours": 2.0, "longest_run": "Our DFT code, PBEsol single point (104 atoms, 36 k-points): 99 s on 16 vCPUs (Intel Xeon)"}, {"method": "revPBE", "program": "our DFT code", "values": {"volume": 16.36, "a": 12.307, "b": 11.142, "c": 17.489, "β": 134.79}, "vCPU_hours": 2.6, "longest_run": "Our DFT code, revPBE single point with band energies (104 atoms, 8 k-points, bands at 43 k-points): 1.8 min on 16 vCPUs (AMD EPYC)"}, {"method": "RPBE", "program": "our DFT code", "values": {"volume": 16.78, "a": 12.401, "b": 11.224, "c": 17.639, "β": 134.7}, "vCPU_hours": 2.4, "longest_run": "Our DFT code, RPBE single point with band energies (104 atoms, 8 k-points, bands at 42 k-points): 1.8 min on 16 vCPUs (Intel Xeon)"}], "GGAs with dispersion forces": [{"method": "optB88-vdW", "program": "VASP 6.6.1", "values": {"volume": 14.99, "a": 11.923, "b": 10.874, "c": 16.9, "β": 134.66}}, {"method": "PBE+D3", "program": "our DFT code", "caution": "Some of these results are doubtful; see the notes after them.", "values": {"volume": 14.89, "a": 11.899, "b": 10.851, "c": 16.863, "β": 134.65}, "vCPU_hours": 2.0, "longest_run": "Our DFT code, PBE+D3 single point with band energies (104 atoms, 8 k-points, bands at 43 k-points): 1.8 min on 16 vCPUs (Intel Xeon)"}, {"method": "rev-vdW-DF2", "program": "VASP 6.6.1", "values": {"volume": 14.9, "a": 11.897, "b": 10.853, "c": 16.863, "β": 134.63}}, {"method": "revPBE+D3", "program": "our DFT code", "caution": "Some of these results are doubtful; see the notes after them.", "values": {"volume": 14.9, "a": 11.91, "b": 10.85, "c": 16.875, "β": 134.73}, "vCPU_hours": 2.6, "longest_run": "Our DFT code, revPBE+D3 single point with band energies (104 atoms, 8 k-points, bands at 52 k-points): 5.0 min on 16 vCPUs (Intel Xeon)"}, {"method": "rVV10", "program": "VASP 6.6.1", "values": {"volume": 15.2, "a": 11.986, "b": 10.928, "c": 16.98, "β": 134.69}}, {"method": "vdW-DF-cx", "program": "VASP 6.6.1", "values": {"volume": 14.64, "a": 11.825, "b": 10.797, "c": 16.756, "β": 134.64}}, {"method": "vdW-DF2", "program": "VASP 6.6.1", "values": {"volume": 16.13, "a": 12.205, "b": 11.139, "c": 17.33, "β": 134.59}}, {"method": "vdW-DF3-opt2", "program": "VASP 6.6.1", "values": {"volume": 14.79, "a": 11.872, "b": 10.828, "c": 16.819, "β": 134.64}}], "meta-GGAs": [{"method": "LAK", "program": "VASP 6.6.1", "values": {"volume": 15.36, "a": 12.015, "b": 10.956, "c": 17.065, "β": 134.67}}, {"method": "MS2", "program": "VASP 6.6.1", "values": {"volume": 14.69, "a": 11.83, "b": 10.807, "c": 16.777, "β": 134.56}}, {"method": "revTPSS", "program": "VASP 6.6.1", "values": {"volume": 14.89, "a": 11.879, "b": 10.86, "c": 16.827, "β": 134.51}}, {"method": "r²SCAN", "program": "our DFT code", "values": {"volume": 14.84, "a": 11.875, "b": 10.834, "c": 16.846, "β": 134.59}, "vCPU_hours": 2.8, "longest_run": "Our DFT code, r²SCAN single point with band energies (104 atoms, 8 k-points, bands at 45 k-points): 1.8 min on 16 vCPUs (AMD EPYC)"}, {"method": "r²SCAN+D3", "program": "our DFT code", "caution": "Some of these results are doubtful; see the notes after them.", "values": {"volume": 14.58, "a": 11.813, "b": 10.776, "c": 16.744, "β": 134.66}, "vCPU_hours": 2.4, "longest_run": "Our DFT code, r²SCAN+D3 single point with band energies (104 atoms, 8 k-points, bands at 45 k-points): 97 s on 16 vCPUs (AMD EPYC)"}, {"method": "r²SCAN+D4", "program": "our DFT code", "values": {"volume": 14.78, "a": 11.85, "b": 10.831, "c": 16.798, "β": 134.5}, "vCPU_hours": 3.1, "longest_run": "Our DFT code, r²SCAN+D4 single point with band energies (104 atoms, 8 k-points, bands at 45 k-points): 2.2 min on 16 vCPUs (Intel Xeon)"}, {"method": "r²SCAN+rVV10", "program": "our DFT code", "values": {"volume": 14.52, "a": 11.796, "b": 10.762, "c": 16.722, "β": 134.66}, "vCPU_hours": 2.3, "longest_run": "Our DFT code, r²SCAN+rVV10 single point (104 atoms, 36 k-points): 2.1 min on 16 vCPUs (Intel Xeon)"}, {"method": "SCAN", "program": "VASP 6.6.1", "values": {"volume": 14.73, "a": 11.847, "b": 10.82, "c": 16.776, "β": 134.58}}], "functionals with a Hubbard U": [{"method": "PBE+U", "program": "our DFT code", "values": {"volume": 15.51, "a": 12.036, "b": 10.994, "c": 17.093, "β": 134.5}, "vCPU_hours": 2.9, "longest_run": "Our DFT code, PBE+U single point with band energies (104 atoms, 36 k-points, bands at 38 k-points): 2.8 min on 16 vCPUs (Intel Xeon)"}], "hybrid functionals": [{"method": "B3LYP", "program": "our DFT code", "values": {"volume": 15.78, "a": 12.126, "b": 11.031, "c": 17.246, "β": 134.66}, "vCPU_hours": 6.4, "longest_run": "Our DFT code, B3LYP single point with band energies (104 atoms, 2 k-points, bands at 3 k-points): 4.8 min on 32 vCPUs (Intel Xeon)"}, {"method": "HSE06", "program": "our DFT code", "values": {"volume": 15.11, "a": 11.959, "b": 10.875, "c": 16.977, "β": 134.64}, "vCPU_hours": 6.8, "longest_run": "Our DFT code, HSE06 relaxation (104 atoms, 2 k-points, 7 steps): 2.9 min on 32 vCPUs (Intel Xeon)"}, {"method": "HSE06+D3", "program": "our DFT code", "caution": "Some of these results are doubtful; see the notes after them.", "values": {"volume": 14.36, "a": 11.76, "b": 10.718, "c": 16.666, "β": 134.68}, "vCPU_hours": 7.1, "longest_run": "Our DFT code, HSE06 single point with band energies (104 atoms, 4 k-points, bands at 3 k-points): 4.7 min on 32 vCPUs (Intel Xeon)"}, {"method": "HSEsol", "program": "our DFT code", "values": {"volume": 14.43, "a": 11.77, "b": 10.734, "c": 16.68, "β": 134.58}, "vCPU_hours": 44, "longest_run": "Our DFT code, HSEsol single point with band energies (104 atoms, 4 k-points, bands at 2 k-points): 44 min on 32 vCPUs (AMD EPYC)"}, {"method": "PBE0", "program": "our DFT code", "values": {"volume": 15.08, "a": 11.951, "b": 10.87, "c": 16.962, "β": 134.64}, "vCPU_hours": 13, "longest_run": "Our DFT code, PBE0 relaxation (104 atoms, 2 k-points, 8 steps): 16 min on 32 vCPUs (Intel Xeon)"}, {"method": "r²SCAN0", "program": "our DFT code", "values": {"volume": 14.69, "a": 11.847, "b": 10.783, "c": 16.809, "β": 134.66}, "vCPU_hours": 5.4, "longest_run": "Our DFT code, r²SCAN0 relaxation (104 atoms, 2 k-points, 8 steps): 3.0 min on 32 vCPUs (Intel Xeon)"}, {"method": "r²SCANh", "program": "our DFT code", "values": {"volume": 14.77, "a": 11.863, "b": 10.813, "c": 16.827, "β": 134.61}, "vCPU_hours": 4.4, "longest_run": "Our DFT code, r²SCANh single point with band energies (104 atoms, 2 k-points, bands at 3 k-points): 1.7 min on 32 vCPUs (AMD EPYC)"}]}, "without_a_value": [{"methods": ["AM05 in VASP", "BEEF-vdW in VASP", "optB86b-vdW in VASP"], "why": "It gave no result. It was stopped before it finished."}, {"methods": ["r²SCAN-L in VASP"], "why": "Our set-up doesn't run it."}, {"methods": ["OFR2 in VASP"], "why": "Our set-up doesn't run it."}], "notes_on_the_results": {"notes_on_several_methods": [{"methods": ["PBE+D3", "revPBE+D3", "r²SCAN+D3", "HSE06+D3"], "note": "D3's coefficients change steeply with this crystal's size, which may have given it a false cell, energy, modulus or magnetic order."}]}}